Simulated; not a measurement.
{"formula": "Ba4P2O", "space_group": "I4/mmm", "property": "refractive index and optical absorption", "method": {"name": "r²SCAN+rVV10 by independent particles, moved to HSE06's gap, without excitons, local fields, phonons or spin–orbit coupling", "program": "dft", "known_error": "In our tests on 54 crystals with direct gaps over 1.2 eV, it missed the refractive index measured below the gap by 3% on average, while Abbe numbers were about a quarter too high, and absorption near the edge was often only half the measured."}, "notes": ["The onsets share the error of HSE06's gap. In our tests on 150 semiconductors to which it gave 1 to 4 eV, HSE06 missed the measured gap by 0.3 eV on average, and was up to about 1 eV too narrow in ionic ones.", "Coordinates of k are in the reciprocal axes of the conventional cell."], "caution": "Some of these results are doubtful; see the notes after them.", "values": {"refractive_index_at_long_wavelengths": 2.68, "electronic_permittivity": 7.2, "refractive_index_at_589_nm": 3.07, "refractive_index_at_589_nm_by_polarisation": {"across c": 3.04, "along c": 3.14}, "birefringence_at_long_wavelengths": 0.078, "birefringence_at_589_nm": 0.101, "abbe_number": null, "onset_of_direct_absorption_at_1_per_μm_eV": 1.31, "onset_above_band_gap_eV": 0.03, "onset_of_direct_absorption_at_10_per_μm_eV": 2.45, "direct_absorption_at_589_nm_per_μm": 7.6, "efficiency_of_an_ideal_solar_cell_0.5_μm_thick_by_direct_absorption_percent": 31.4}, "structure": {"cell": {"a": 5.099, "c": 16.866}, "sites": [["Ba", "4c", 0, 0.5, 0], ["Ba", "4e", 0, 0, 0.1768], ["P", "4e", 0, 0, 0.3647], ["O", "2a", 0, 0, 0]], "relaxed_in": "r²SCAN+rVV10", "starting_structure": "a calculated one from the Alexandria database"}, "ground_state": {"method": "r²SCAN+rVV10", "program": "dft", "energy_above_hull_meV_per_atom": 12, "magnetic_order": "none"}, "notes_on_the_results": {"notes": ["Every transition is moved up by 0.36 eV, which makes the least direct gap 1.28 eV, as in HSE06. That is also its band gap.", "The transition across r²SCAN+rVV10's least direct gap, at the zone-boundary point k = (0, 0, 1), is allowed: its Kane energy 2|p|²/m is 2.06 eV, as a mean over polarisations (3.1 across c and 0.00 along c). That is summed over the 2 transitions within about 0.03 eV of the lowest.", "Some polarisation reaches 1 per μm at 1.29 eV, and at 1.87 eV all of them do, a spread of 0.57 eV. By axis, it is first reached at 1.29 eV across c and 1.87 eV along c.", "Up to 8 eV, the mean ε₂, smoothed by 0.1 eV, has peaks of 8.4 at 2.9 eV, 7.6 at 4.1 eV and 6.9 at 5.4 eV.", "Light of 589 nm lies above the direct gap, so the index there is the real part of a complex one, which we haven't tested and which can change fast with the wavelength. The mean index rises by 0.4806 from 656 to 486 nm, for an Abbe number of 4.3, which doesn't count, since the crystal absorbs at or near those wavelengths.", "Sunlight (AM1.5G) offers 36.3 mA/cm² above the band gap of 1.28 eV, of which a film 500 nm thick on a mirror, with no reflection at its front, absorbs 34.7. With only the radiative loss of a perfect absorber with that gap, a film's efficiency would be 31.4%.", "The remaining notes are on the crystal's structure and ground state.", "The crystal lies 12 meV per atom above another structure of this formula, one from the Materials Project in space group Cmce.", "At its size, the gap in r²SCAN+rVV10 is typically 20 to 40% too narrow, by our tests, and can be under half the real one."]}, "run_times": {"this_property": ["HSE06 single point with band energies (7 atoms, 64 k-points, bands at 3 k-points): 13 s on 16 vCPUs (AMD EPYC).", "r²SCAN+rVV10 single point with independent-particle optics (7 atoms, 147 k-points, 87 bands, k·p interpolation between the k-points): 29 s on 4 vCPUs (AMD EPYC).", "r²SCAN+rVV10 single point with independent-particle optics (7 atoms, 147 k-points, 1 k-point for the optics, 32 empty bands): 17 s on 4 vCPUs (AMD EPYC).", "Together these used 6.5 vCPU-minutes."]}}